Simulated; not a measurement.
{"formula": "MnAlTeO6", "space_group": "C2/c", "property": "surface energy and band edges", "of": {"face": "(0 2 1)", "termination": "0.5 O (out of AlO), with half a plane of Mn at 0.40 Å, O at 0.48 Å, AlO0.5 (out of AlO) at 0.82 Å and O at 1.35 Å beneath it as cut"}, "method": {"name": "r²SCAN+U (U = 1.7 eV on Mn) on a slab", "program": "dft"}, "notes": ["The cut isn't flat, but goes round some atoms.", "The cut breaks 8.4 Mn–O (1.97 to 2.25 Å), 6.3 Al–O (1.92 Å) and 2.1 Te–O (1.93 Å) bonds per nm², for the two new faces together.", "In the slab, the orbitals that have a U started from the crystal's own filling. The free atoms were slightly shaken. The outer ions' other fillings weren't searched, and one may lie lower.", "The slab is bare and stoichiometric. A learned potential (PET-OMat) chose its cut and starting positions, from which r²SCAN+U relaxed it.", "The values leave out spin–orbit coupling.", "The remaining notes are on the crystal's structure and ground state.", "In our tests on oxides, the gap in r²SCAN with a U missed measured ones by 0.5 eV on average, and was about as often too wide as too narrow.", "r²SCAN+U can choose the wrong magnetic order, or give one to a crystal that really has none.", "With a U, an order of the d orbitals can distort a crystal far more than it really does."], "caution": "Some of these results are doubtful; see the notes after them.", "structure": {"cell": {"a": 4.894, "b": 8.628, "c": 8.784, "beta": 91}, "sites": [["Mn", "4a", 0, 0, 0], ["Al", "4e", 0, 0.3187, 0.25], ["Te", "4e", 0, 0.6523, 0.25], ["O", "8f", 0.1567, 0.4852, 0.3679], ["O", "8f", 0.1704, 0.1581, 0.3714], ["O", "8f", 0.1854, 0.1921, 0.8629]], "relaxed_in": "r²SCAN+U (U = 1.7 eV on Mn)", "starting_structure": "a calculated one from the Alexandria database", "slab": {"atoms": 108, "thickness_A": 11.6, "surface_cell": {"a": 4.89, "b": 19.57, "gamma": 89.1}}}, "values": {"surface_energy_J_per_m2": null, "ionisation_energy_eV": null, "electron_affinity_eV": null}, "ground_state": {"method": "r²SCAN+U", "program": "dft", "energy_above_hull_meV_per_atom": 81, "magnetic_order": "ferromagnetic"}, "notes_on_the_results": {"notes": ["The slab, or the cell that it's set against, may not have kept the crystal's state of spins and orbitals. So its figures are unreliable, and none is given as a value.", "The remaining notes are on the crystal's structure and ground state.", "The crystal's relaxation began in space group P-31c with 18 atoms in the primitive cell, and didn't keep that symmetry."], "on_the_method": {"known_error": "None applies, since it gives no value."}}, "run_times": {"this_property": ["The learned potential PET-OMat, first guess at the structure, which DFT may not use (36 atoms): 12 s on 4 vCPUs (AMD EPYC).", "The learned potential PET-OMat, screening and relaxations of candidate slabs, 6 runs: from 9 s (at most 96 atoms) to 11 min (at most 200 atoms, 11 faces) on 16 vCPUs, summing to 23 min.", "r²SCAN+U relaxation in a fixed cell, 7 runs (spin-polarised): from 2.5 min (72 atoms, 15 k-points, cell with vacuum, 9 steps) to 15 min (108 atoms, 10 k-points, cell with vacuum, 7 steps) on 16 vCPUs, summing to 39 min.", "r²SCAN+U single point, 8 runs (spin-polarised): from 17 s (36 atoms, 96 k-points) to 9.5 min (108 atoms, 24 k-points, cell with vacuum) on 16 vCPUs, summing to 18 min.", "r²SCAN+U single point with band energies, 2 runs (spin-polarised): 5 s (18 atoms, 108 k-points, bands at 1 k-point) and 4.3 min (108 atoms, 24 k-points, bands at 29 k-points, cell with vacuum) on 16 vCPUs (AMD EPYC).", "r²SCAN+U single point with band energies (18 atoms, 48 k-points, bands at 1 k-point, spin-polarised): 26 s on 4 vCPUs (Intel Xeon).", "HSE06 single point with band energies (18 atoms, 48 k-points, bands at 2 k-points, spin-polarised): 68 s on 16 vCPUs (Intel Xeon).", "HSE06 single point, unfinished (72 atoms, 8 k-points, spin-polarised, cell with vacuum): 20 h on 16 vCPUs (AMD EPYC).", "Together these used 343 vCPU-hours.", "These runs were for 3 cuts of its faces together."]}}